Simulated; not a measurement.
{"step": "C6H6* → cyclo[CCHCHCHCHCH]* + H*", "abbreviations": {"C6H6": "benzene, C6H6"}, "face": "Cu(111)", "about": "Part of a network of reactions for the thermal atomic layer deposition of Cu on itself. The slab was cut from the crystal at rev-vdW-DF2's lattice (a = 3.608 Å), and is 6.2 Å thick, with its lowest 50% of atoms held. In rev-vdW-DF2's tests of this slab with Cl, CO and an adatom, a finer k-mesh than the energies' moved an energy of adsorption by up to 0.02 eV (1.4%), a wider cell (where the site was the same) by 0.03 eV (2.2%), and more held layers by 0.04 eV (3.0%), where the percentages are of those energies' mean size.", "method": "Plane-wave PAW DFT in our DFT code. rev-vdW-DF2 made the structures and vibrations, from starts that learned potentials proposed, and r²SCAN+rVV10, optB88-vdW and RPBE are single points on those structures. optB88-vdW is close kin to rev-vdW-DF2, so their agreement shows little, and RPBE has no dispersion, so it binds large fragments too weakly. A star marks what is adsorbed. Each fragment is alone in its cell on a clean face, where a film that grows is crowded and rough. Energies are electronic, with no zero-point energy unless they say so. The slab is Cu64, with its lowest 32 atoms held, in a cell of 0.90 nm² by 25 Å, with a dipole correction. Its k-mesh is 2×2 shifted for structures and 4×4 shifted for energies, which are extrapolated from a Gaussian smearing of 0.2 eV. Each energy had a search for lower electronic states. rev-vdW-DF2's also tested for a magnet, and the other methods have spin only where it found one. Wavenumbers are with the slab held still, so by the reduced mass the stretch of a bond to one of its atoms is too low, by up to about half where that atom is much the lighter. Reactants and products are each at their lowest found, and apart, from runs that aren't among those timed here. Free molecules and solids were relaxed in rev-vdW-DF2 too, in cells and meshes of their own, and each method has one cutoff for them and the slab. Atoms count as bonded within 1.22 times the sum of their covalent radii plus 0.1 Å, and hollows of different stacking aren't told apart.", "search": "The learned potential PET-MAD began 18 scans and 40 guesses with the bonds half made, and refined the lowest, which it also tried at 24 other places. Another learned potential climbed from 32 copies of the lowest tops. DFT tried 4 of the lowest paths, and a lower one may exist. Moves between sites and conformers are taken to be faster than the step. One calculator jumped between all these structures, which is the likely cause of any warning on its trajectory's energy.", "known_errors": ["Against 15 barriers of small molecules on Ru, Rh, Ir and NiAl, derived from measurements (three are those of functionals that match molecular beams, one of them RPBE), the mean absolute error was 0.41 eV (46% of the mean size) in rev-vdW-DF2, 0.50 (55%) in r²SCAN+rVV10, 0.35 (39%) in optB88-vdW and 0.16 (18%) in RPBE. On average rev-vdW-DF2 put the 7 from the gas 0.56 eV (77%) too low, the 5 splittings on the surface 0.29 eV (31%) too low and the 3 recombinations 0.28 eV (22%) too high. In rev-vdW-DF2, 29 differences between them of over 0.2 eV (0.87 on average) were 58% off, and 86% had the right sign. So rev-vdW-DF2 missed our pass mark (0.2 eV and 25%, with differences under 50% off and 85% right in sign). RPBE met it. Trends between faces are barely tested. No measured case had a halogen, a precursor or a large ligand, or was on Mo or a silicide.", "A random 162 steps were searched again on PET-MAD alone, about three times as hard and from another seed. In rev-vdW-DF2 its top was over 0.1 eV lower (about 14% of a typical barrier) in 24, and that much higher in 11. Only 10 of the lower ones were converged saddles that lead to the products, and those were at most 0.5 eV lower.", "As a test of the program alone, VASP made r²SCAN+rVV10 single points on the same structures for 1099 steps of smaller fragments without spin. Its barriers differed from our DFT code's by a mean 0.004 eV (0.6% of their mean size), and by at most 0.03."], "outcome": "The top is a saddle that was converged on DFT's forces, with a negative curvature along its mode. DFT relaxations from its two sides gave the structures before and after it. Those could stop at 0.05 eV/Å, so either may be a shelf and no true minimum.", "top_above_the_reactants_eV": {"rev-vdW-DF2": 1.58, "r²SCAN+rVV10": 1.59, "optB88-vdW": 1.69, "RPBE": 1.4, "range": "0.29 eV, 19% of their mean size (0.11 eV without RPBE)"}, "top_above_the_free_molecule_eV": {"rev-vdW-DF2": 1.01, "r²SCAN+rVV10": 0.78, "optB88-vdW": 1.01, "RPBE": 1.88, "range": "1.10 eV, 94% of their mean size (0.23 eV without RPBE)", "signs": "agree"}, "reaction_energy_eV": {"rev-vdW-DF2": 0.92, "r²SCAN+rVV10": 0.71, "optB88-vdW": 1.04, "RPBE": 1.06, "range": "0.35 eV, 38% of their mean size (0.33 eV without RPBE)", "signs": "agree"}, "rates": {"about": "By transition-state theory, at kT/h over the highest in free energy of the top and the two sides, with no tunnelling, diffusion or count of equivalent paths. Where two fragments meet, a constant is per site, and is to be multiplied by both coverages. The adsorbate's atoms vibrate harmonically on a rigid slab, with imaginary modes and those under 50 cm⁻¹ raised to that, which understates the entropy of what is loosely bound.", "°C": [200, 300, 400], "forward": {"rev-vdW-DF2_zero_point_change_to_the_top_eV": -0.2, "rev-vdW-DF2_prefactor_over_the_top_at_300_°C_per_s": "1.6e+12", "log10_rate_constant_per_s": {"rev-vdW-DF2": [-2.5, 0.1, 2.0], "r²SCAN+rVV10": [-2.6, 0.0, 1.9], "optB88-vdW": [-3.6, -0.8, 1.2], "RPBE": [-0.6, 1.7, 3.3], "range": [3.0, 2.5, 2.1], "range_without_RPBE": [1.1, 0.9, 0.8]}}, "backward": {"rev-vdW-DF2_zero_point_change_to_the_top_eV": -0.04, "rev-vdW-DF2_prefactor_over_the_top_at_300_°C_per_s": "1.7e+13", "log10_rate_constant_per_s": {"rev-vdW-DF2": [6.5, 7.8, 8.6], "r²SCAN+rVV10": [4.2, 5.8, 7.0], "optB88-vdW": [6.7, 7.9, 8.8], "RPBE": [10.0, 10.6, 11.0], "range": [5.8, 4.8, 4.0], "range_without_RPBE": [2.5, 2.1, 1.8]}}, "from_the_gas": {"about": "Of an ideal gas that is trapped at every collision, and then either leaves or takes this step, on 15 sites a nm².", "collisions_per_site_and_s_at_10_Pa": [9100.0, 8300.0, 7700.0], "log10_chance_per_collision": {"rev-vdW-DF2": [-12.0, -10.2, -9.0], "r²SCAN+rVV10": [-9.6, -8.2, -7.3], "optB88-vdW": [-12.0, -10.2, -9.0], "RPBE": [-21.2, -17.9, -15.5], "range": [11.6, 9.7, 8.2], "range_without_RPBE": [2.4, 2.0, 1.7]}}}, "in_rev-vdW-DF2": {"apart": {"C6H6*": "no bond to the slab", "cyclo[CCHCHCHCHCH]*": "C to 1 Cu (×3)", "H*": "H to 3 Cu"}, "along_the_path": {"before": {"eV_against_the_top_on_the_structures_mesh": -1.54, "parting_C5–H6_Å": 1.09, "bonded": "no bond to the slab"}, "top": {"eV_against_the_top_on_the_structures_mesh": 0.0, "parting_C5–H6_Å": 1.78, "bonded": "C to 1 Cu; H to 1 Cu"}, "after": {"eV_against_the_top_on_the_structures_mesh": -0.57, "parting_C5–H6_Å": 3.02, "bonded": "C to 2 Cu; H to 3 Cu"}}, "at_the_top": {"bonds_to_the_slab_Å": {"C5–Cu(s)": [2.02], "H6–Cu(s)": [1.65]}, "own_bonds_Å": {"C1–C3": 1.4, "C3–C5": 1.4, "C5–C7": 1.4, "C7–C9": 1.4, "C1–C11": 1.4, "C9–C11": 1.4}, "bader_charge_e": -0.28, "bader_charges_e": {"C1": -0.01, "C3": -0.02, "C5": -0.2, "C7": -0.02, "C9": -0.01, "C11": -0.01}, "work_function_eV": {"clean": 5.02, "with_it": 4.42}, "d_band_centre_of_the_bonded_atoms_when_clean_eV": -2.44, "largest_move_of_a_slab_atom_Å": 0.16, "wavenumbers_cm-1": "747i 31 38 62 148 159 192 382 440 558 605 620 674 705 805 873 939 967 969 990 1032 1066 1148 1168 1202 1283 1316 1411 1440 1545 1551 3000 3006 3077 3084 3101", "structure_Å": "C1 0.00 0.00 4.22; H2 0.95 -0.13 4.74; C3 0.00 0.38 2.88; H4 0.95 0.56 2.38; C5 -1.21 0.51 2.18; H6 -1.21 1.91 1.08; C7 -2.42 0.36 2.88; H8 -3.38 0.53 2.39; C9 -2.41 -0.02 4.23; H10 -3.36 -0.15 4.75; C11 -1.20 -0.21 4.90; H12 -1.20 -0.50 5.95; Cu(s) -1.22 0.54 0.16"}}, "notes": ["In RPBE the reactant lies above the free molecule at this structure, so that method's rates here mean little.", "No barrier was sought between the gas and its adsorbed state."], "run_times": ["a search for a fragment's poses with the learned potential PET-MAD (76 atoms): 930 s on 16 vCPUs (Intel Xeon).", "a search for a step's saddles with the learned potential PET-MAD (76 atoms): 694 s on 16 vCPUs (AMD EPYC).", "rev-vdW-DF2 search for a saddle and its ends in our DFT code, with the learned potential PET-MAD choosing the steps, 2 runs (76 atoms): 976 to 1,070 s each on 16 vCPUs (AMD EPYC, Intel Xeon).", "rev-vdW-DF2 relaxation of a slab in our DFT code (64 atoms): 33 s on 16 vCPUs (AMD EPYC).", "rev-vdW-DF2 single point on a slab in our DFT code, with a search for lower electronic states, 3 runs (64 to 76 atoms): 22 to 460 s each on 16 vCPUs (AMD EPYC).", "r²SCAN+rVV10 single point on a slab in our DFT code, with a search for lower electronic states, 2 runs (64 to 76 atoms): 210 to 288 s each on 16 vCPUs (AMD EPYC).", "optB88-vdW single point on a slab in our DFT code, with a search for lower electronic states, 2 runs (64 to 76 atoms): 63 to 73 s each on 16 vCPUs (AMD EPYC, Intel Xeon).", "RPBE single point on a slab in our DFT code, with a search for lower electronic states, 2 runs (64 to 76 atoms): 50 to 206 s each on 16 vCPUs (AMD EPYC).", "searches for saddles and their ends with a learned potential, and not DFT (76 atoms): 26 s on one shared H100.", "rev-vdW-DF2 force constants of an adsorbate by finite differences in our DFT code, 2 runs (76 atoms): 1,067 to 1,627 s each on 16 vCPUs (Intel Xeon)."]}